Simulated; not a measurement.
{"formula": "Sr3Rh3As2", "space_group": "Pnma", "property": "Bader charges", "method": {"name": "r²SCAN, with Bader's analysis of the density", "program": "our DFT code", "known_error": "In our tests on over 100 crystals, our DFT code's and VASP's mean charges of an element differed by 0.01 e in the median, and by about 0.3 e at most, in perchlorates, where our DFT code's match a calculation with all the electrons."}, "notes": ["Sites are numbered by element in the order of the structure's list, and are given only where an element's atoms differ by 0.05 e or more.", "A Bader charge is not an oxidation state: in a salt it's usually smaller, and in an alloy it also counts how the atoms share the space.", "Our own script averages the atoms' charges, and gives any maximum of the density on a bond between two like atoms of a non-metal or metalloid to those atoms.", "Electrons between the atoms, as in an electride, count as an atom's unless the density has a maximum there."], "structure": {"cell": {"a": 7.998, "b": 15.167, "c": 5.965}, "sites": [["Sr", "4c", 0.1591, 0.25, 0.0954], ["Sr", "8d", 0.0162, 0.1078, 0.6338], ["Rh", "4c", 0.3159, 0.25, 0.5316], ["Rh", "8d", 0.1435, 0.0382, 0.1099], ["As", "8d", 0.1434, 0.596, 0.8734]], "relaxed_in": "r²SCAN", "starting_structure": "a calculated one from the Alexandria database"}, "values": {"mean_charges_e": {"Sr": 1.31, "Rh": -0.9, "As": -0.62}, "charges_of_unlike_sites_e": {"Sr1": 1.28, "Sr2": 1.33, "Rh1": -1.29, "Rh2": -0.7}, "mean_basin_volumes_Å3": {"Sr": 19.4, "Rh": 26.1, "As": 22.1}}, "ground_state": {"method": "r²SCAN", "program": "our DFT code", "energy_above_hull_meV_per_atom": 42, "magnetic_order": "none"}, "run_times": {"this_property": ["Our DFT code, r²SCAN single point with Bader charges (32 atoms, 140 k-points): 98 s on 16 vCPUs (Intel Xeon)."]}}